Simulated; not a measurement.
{"formula": "NaMg2MnBr8", "space_group": "P2/m", "property": "effective masses", "method": {"name": "r²SCAN+U+rVV10 without spin–orbit coupling or phonons, as the bare bands' conductivity masses, averaged over each edge's carriers at 300 K", "program": "The DFT code and BoltzTraP2 26.3.1"}, "notes": ["A carrier's mass is the harmonic mean over directions.", "The distance to the next band is the least at one k-point, among the states within 0.1 eV of the edge.", "The moments are held in their order, which a real crystal may have lost at 300 K. Another order, even of nearly the same energy, can halve or double a heavy mass.", "Values are capped at 50 mₑ. A heavier mass is only rough, and the interpolation's noise can make it far too light.", "These masses can depend strongly on the U, and with the same U two codes differed by a quarter in one of our tests. Real carriers in such a crystal may hop as small polarons, which are left out.", "The remaining notes are on the crystal's structure and ground state.", "In our tests on five chlorides and bromides, the gap in r²SCAN with a U was up to 1.5 eV too narrow.", "r²SCAN+U+rVV10 can choose the wrong magnetic order, or give one to a crystal that really has none."], "caution": "Some of these results are doubtful; see the notes after them.", "values": {"electron_mass_mₑ": 22, "electron_masses_by_direction_mₑ": {"along b": 8.5, "normal to the bc plane": "over 50", "along c": "over 50"}, "electron_density_of_states_mass_mₑ": 12, "effective_density_of_conduction_states_at_300_K_per_cm3": 1.1e+21, "distance_to_the_next_conduction_band_of_its_spin_eV": 2.78, "hole_mass_mₑ": 2.0, "hole_masses_by_direction_mₑ": {"at 17° from [101]": 0.89, "at 12° from [10−1]": 4.2, "along b": 7.6}, "hole_density_of_states_mass_mₑ": 2.2, "effective_density_of_valence_states_at_300_K_per_cm3": 8e+19, "distance_to_the_next_valence_band_of_its_spin_eV": 0.02}, "structure": {"cell": {"a": 6.159, "b": 7.766, "c": 6.694, "beta": 91.82}, "sites": [["Na", "1a", 0, 0, 0], ["Mg", "2l", 0.5, 0.2556, 0.5], ["Mn", "1b", 0, 0.5, 0], ["Br", "2m", 0.2822, 0, 0.6569], ["Br", "2n", 0.2575, 0.5, 0.6523], ["Br", "4o", 0.2427, 0.2744, 0.1516]], "relaxed_in": "r²SCAN+U+rVV10 (U = 1.7 eV on Mn)", "starting_structure": "a calculated one from the Alexandria database"}, "ground_state": {"method": "r²SCAN+U+rVV10", "program": "dft", "energy_above_hull_meV_per_atom": 85, "magnetic_order": "antiferromagnetic"}, "notes_on_the_results": {"notes": ["Electrons: 8.47 mₑ along b, 60 normal to the bc plane and 800 along c, with a harmonic mean of 22.1. Their density-of-states mass, with all bands and valleys, is 12.4 mₑ. At the edge's own wavevector, the next band of its spin lies 2.97 eV higher. Among the states within 0.1 eV of the edge, that vertical distance falls to about 2.78 eV.", "The gap of these bands, 0.42 eV, is well under HSE06's, 1.10, so their edges may be other states than the real ones, or have other shapes.", "The real crystal may be a metal, without these band edges.", "The magnetic cell is twice as large as the crystal's primitive cell. That folds the bands, so the next band can be the same one, brought from another wavevector."], "on_the_method": {"known_error": "We have no test on magnets or on bands as narrow as its electrons', whose masses depend strongly on the functional and the U, and whose real carriers often hop as small polarons."}}, "run_times": {"this_property": ["r²SCAN+U+rVV10 single point with band energies, 7 runs (24 atoms, 64 k-points, spin-polarised): from 24 s (bands at 1 k-point) to 2.5 min (bands at 320 k-points) on 16 vCPUs (Intel Xeon), summing to 9.3 min.", "BoltzTraP2, band interpolation and Boltzmann transport (24 atoms, 16 bands, 462 irreducible k-points): 12 s on 4 vCPUs (Intel Xeon).", "Together these used 2.5 vCPU-hours."]}}